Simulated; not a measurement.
{"formula": "CdZn3Se4", "space_group": "P-43m", "property": "core-level shift in X-ray photoemission", "of": {"line": "Se 3d", "reference": "2H-NbSe₂, in space group 194"}, "method": {"name": "r²SCAN without spin–orbit coupling, with a core electron taken out of one atom in a supercell of 32 atoms, and the valence electrons relaxed (ΔSCF). Our own script subtracts the reference crystal's result", "program": "VASP 6.6.1, with our DFT code and pydefect 0.10.1 for a charged supercell's images", "known_error": "In our tests on 31 lines of mostly covalent crystals with a gap and no oxygen or halogen, it missed the measured shifts by 0.3 eV on average, usually too high, and by about 0.9 in diamond, AlN and ZnS, while in ionic oxides most shifts were about 1 eV too high."}, "notes": ["The hole leaves the supercell charged. The screening part includes a correction of +0.35 eV for its periodic images, with the electrons' permittivity of 6.5 that our DFT code gives in r²SCAN.", "Counted from the valence band's top, as the known error's measurements of such crystals are too, a shift tells as much of that top as of the atom's charge. Counted from the Fermi level, as most spectra are, the line would lie higher by up to that top's real distance from the conduction band. The top is r²SCAN's, whose error differs between kinds of state, so a small shift between two crystals with unlike tops may be the functional's.", "A positive shift is a higher binding energy than the reference's. The initial-state part is from the level's depth in the ground state, and the screening part is positive where the hole is screened less well than in the reference. Satellites, vibrations and surfaces are left out.", "The level's depth is from the crystal's own cell, and the screening part from two runs of the supercell with the same settings, with the hole and without. There the hole's atom is a species of its own, and the others may have softer PAW files.", "The reference was calculated at its measured structure.", "The remaining notes are on the crystal's structure and ground state.", "The gap in r²SCAN is typically 20 to 30% too narrow, by our tests."], "caution": "The crystal's structure or ground state is in some doubt; see the notes after the results.", "values": {"binding_energy_from_the_valence_band_top_eV": 53.33, "binding_energy_shift_eV": 0.23, "initial_state_part_eV": -0.5, "screening_part_eV": 0.73, "counted_from": "the valence band's top", "reference_counted_from": "the Fermi level"}, "structure": {"cell": {"a": 5.783}, "sites": [["Cd", "1a", 0, 0, 0], ["Zn", "3c", 0, 0.5, 0.5], ["Se", "4e", 0.2615, 0.2615, 0.2615]], "relaxed_in": "r²SCAN", "starting_structure": "a calculated one from the Materials Project"}, "ground_state": {"method": "r²SCAN", "program": "our DFT code", "energy_above_hull_meV_per_atom": 14, "magnetic_order": "none"}, "notes_on_the_results": {"notes": ["The remaining notes are on the crystal's structure and ground state.", "Learned potentials relaxed some other structures of this formula and put them higher, and DFT didn't calculate them, so one may still be lower."]}, "run_times": {"this_property": ["Our DFT code, r²SCAN DFPT permittivity and Born charges with their ground state (8 atoms, 5×5×5 k-mesh, 7×7×7 k-mesh for the density and further k-points of its own for the field's response): 71 s on 4 vCPUs (AMD EPYC).", "pydefect, image-charge correction: 2 s on 4 vCPUs (AMD EPYC).", "Its runs, timed or not, include those on its reference."]}}